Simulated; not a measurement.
{"film": "amorphous In–Zn oxide (In:Zn = 1:1)", "defect": "an oxygen vacancy", "method": "Plane-wave PAW DFT in VASP 6.6.1, with the potentials In_d, Ga_d_GW, Zn, O and H, at 450 eV, in a periodic amorphous cell of about 72 metal atoms, made self-consistent at the one k-point (¼, ¼, ¼). Each run begins with a rough one in PBEsol, which in a charged cell gives a BRMIX warning, as it starts from neutral atoms. Every run is a single point at a structure that r²SCAN relaxed in our DFT code, in a cell that a learned potential had quenched. A defect's structure is a minimum from a search about one site. It needn't be the lowest there, nor its charge the stable one. The cell has one defect for about 100 O, and a uniform background cancels any charge. Its O are matched to the perfect film's by the least movement, which also names any vacant site, and a distance from the defect is from the nearest of that site and its H. r²SCAN and LAK are meta-GGAs, and HSE06 is a screened hybrid. A hyperfine coupling, as ESR or ENDOR sees it, is between the cell's one unpaired electron and a nucleus, with the atoms at rest, scalar relativity and no spin–orbit coupling. It has an isotropic (Fermi contact) part and a dipolar one, and its principal values include both. The core's polarisation is included for O, and left out for the metals. The nuclear g-factors are 5.586 for ¹H, −0.758 for ¹⁷O, 1.231 for ¹¹⁵In, 1.344 for ⁶⁹Ga and 0.350 for ⁶⁷Zn, from PySCF's table. An atom's spin is that within its own sphere, so the atoms' spins add up to less than one, and H's small sphere holds only about 37% of a neutral H atom's. The spread is the share of the atoms over which the spin lies, by the participation ratio of their spins' sizes. The pattern's standard deviation is that in field of all the ESR lines together, resolved splittings included, from the couplings of all the cell's In, Ga and H, taken as those isotopes, over all directions, at a g of 2 and in a much greater field. It isn't one line's width, and where one nucleus gives most of it, ESR may see separate lines. In, Ga and Zn count as bonded to O within 2.65, 2.35 and 2.5 Å, and to H within 2.45, 2.2 and 2.25, and H to O within 1.3.", "film's_making": "The film is modelled by 7 cubic, periodic and stoichiometric cells of 162 atoms, with no surface and no hydrogen of their own. A learned potential cooled each from a melt, at 10 K/ps from 1,900 to 700 K, at no pressure. 5 more of this film's cells were dropped for beginning to crystallise. r²SCAN relaxed the cells to zero pressure, though a cube keeps a shear stress of about 1 GPa, and aged them: it put a vacancy (neutral, and +2) or a proton at each O, or a hydride beside each metal atom, relaxed, undid that and relaxed again, and kept any form that was over 0.04 eV lower with no O–O or metal–metal bond. A wider search can still find lower ones. A sputtered or ALD film isn't made so, and its structure may differ.", "known_errors": "Such a form is almost never the stable one, and many sites have none. Of about 2,100, 99% lay over the mean of the two neighbouring charges in HSE06, and a neutral H atom by 1.7 to 3.2 eV. In eight small radicals in r²SCAN, each element's largest principal values were on average within 3% of those of PySCF with all electrons. In another, whose spin lies in a p orbital of O, r²SCAN's isotropic part there was 50% too large, and HSE06's 4%. At a Zn with spin in its d shell, the core's term that is left out can exceed the isotropic coupling. In six defects' cells in r²SCAN, four k-points moved the largest isotropic coupling by at most 3%, though in three the gap closed, so a larger cell, which wasn't tried, might not hold the electron so. LAK's and HSE06's values are at r²SCAN's structure, and would differ at their own. No second code has repeated a film.", "lab_check": "Against the largest principal values at ten nuclei, of interstitial Zn in ZnSe, H in CaF₂, muonium in MgO and the radicals ZnH, GaO and InO, HSE06's median miss was 5%, with eight within 30%, which passes our bars of 15% and three quarters. r²SCAN's was 5%, and LAK's 6%. But the only Ga and In among them, in GaO and InO, were 46 and 68% too small in HSE06, 30 and 44% in r²SCAN, and 10 and 12% in LAK. We found no measured coupling of a vacancy, or in a film.", "series": "Hyperfine couplings: oxygen vacancies in amorphous In–Zn oxide (In:Zn = 1:1)", "cell": {"name": "cell 3, site 153", "atoms_with_no_defect": "In36 Zn36 O90", "side_Å": 12.68, "film's_density_g/cm³": 6.32}, "charge": "+1", "metals_about_the_vacant_site_in_the_perfect_film": "In3Zn", "atoms_within_4_Å_of_the_defect_or_described_below,_by_their_numbers_in_this_cell,_xyz_in_Å": "the vacant site: 0.00 0.00 0.00; In 12: -1.51 -0.06 1.52; In 8: -1.49 -1.54 -1.34; Zn 68: 1.13 1.86 1.42; O 157: 0.41 -1.83 -2.10; O 81: -2.32 1.56 0.32; In 10: 2.27 -1.21 -1.26; O 122: 0.28 2.54 -1.51; O 155: 2.06 0.30 2.16; O 124: 2.04 -2.39 0.41; O 110: -2.21 -2.27 0.50; O 125: 2.36 0.63 -2.12; Zn 51: 0.51 1.45 -3.03; O 158: -2.85 -0.15 -1.85; Zn 63: -1.65 2.56 -1.56; O 140: -0.36 2.95 1.86; O 84: -0.77 0.35 3.42; Zn 48: 0.87 -0.92 3.42; O 128: 2.44 2.81 0.35; In 25: -4.00 -3.22 -0.37; In 34: -2.65 3.46 1.24", "about_this_form": ["In r²SCAN this form's highest filled level lies over the conduction edge or within 0.6 eV of it, so in a larger cell the band may take its electrons."], "electrons": "one more than O²⁻, OH⁻, H⁻ and H₂ need", "spin's_spread": {"r²SCAN": 0.052, "LAK": 0.047, "HSE06": 0.041}, "atom_with_the_most_spin_in_its_sphere": {"r²SCAN": "In 12", "LAK": "In 12", "HSE06": "In 12"}, "nuclei,_which_are_any_H_and_the_atoms_with_the_most_spin_or_contact_density": [{"nucleus": "¹¹⁵In of atom 12", "neighbours": "O at 2.09, 2.11, 2.18 and 2.53 Å; nearest metal Zn at 3.16 Å", "from_the_defect_Å": 2.14, "in_the_perfect_film": "O at 2.07, 2.10, 2.12, 2.18 and 2.33 Å; nearest metal Zn at 3.03 Å", "moved_from_there_Å": 0.06, "spin_in_s,_p_and_d": {"r²SCAN": "0.128 0.071 -0.001", "LAK": "0.140 0.079 -0.004", "HSE06": "0.151 0.070 0.002"}, "isotropic_coupling_MHz": {"r²SCAN": 4023, "LAK": 4239, "HSE06": 4307}, "principal_values_MHz": {"r²SCAN": [3949, 3952, 4168], "LAK": [4156, 4162, 4399], "HSE06": [4227, 4232, 4463]}}, {"nucleus": "¹⁷O of atom 110", "neighbours_(and_how_many_O_each_metal_has)": "In at 2.11 Å (4 O), In at 2.17 Å (5 O), In at 2.21 Å (6 O), In at 2.53 Å (4 O)", "from_the_defect_Å": 3.21, "in_the_perfect_film": "In at 2.12 Å (5 O), In at 2.25 Å (5 O), In at 2.30 Å (6 O), In at 2.33 Å (5 O)", "moved_from_there_Å": 0.31, "spin_in_s,_p_and_d": {"r²SCAN": "0.011 0.056 0.000", "LAK": "0.011 0.061 0.000", "HSE06": "0.012 0.054 0.000"}, "isotropic_coupling_MHz": {"r²SCAN": -100, "LAK": -103, "HSE06": -110}, "principal_values_MHz": {"r²SCAN": [-89, -89, -122], "LAK": [-92, -92, -125], "HSE06": [-97, -98, -133]}}, {"nucleus": "¹⁷O of atom 81", "neighbours_(and_how_many_O_each_metal_has)": "In at 2.13 Å (5 O), In at 2.14 Å (6 O), In at 2.18 Å (4 O), Zn at 2.23 Å (4 O)", "from_the_defect_Å": 2.82, "in_the_perfect_film": "In at 2.11 Å (5 O), In at 2.15 Å (6 O), In at 2.18 Å (5 O), Zn at 2.27 Å (4 O)", "moved_from_there_Å": 0.08, "spin_in_s,_p_and_d": {"r²SCAN": "0.007 0.054 0.000", "LAK": "0.007 0.059 0.000", "HSE06": "0.008 0.054 0.000"}, "isotropic_coupling_MHz": {"r²SCAN": -65.1, "LAK": -68.2, "HSE06": -71.7}, "principal_values_MHz": {"r²SCAN": [-54.5, -54.6, -86.2], "LAK": [-57.6, -57.9, -89.1], "HSE06": [-60.5, -60.8, -93.8]}}, {"nucleus": "¹¹⁵In of atom 8", "neighbours": "O at 2.01, 2.07, 2.11 and 2.14 Å; nearest metal In at 3.14 Å", "from_the_defect_Å": 2.53, "in_the_perfect_film": "O at 2.00, 2.07, 2.12, 2.22 and 2.42 Å; nearest metal In at 3.19 Å", "moved_from_there_Å": 0.24, "spin_in_s,_p_and_d": {"r²SCAN": "0.008 0.006 0.005", "LAK": "0.007 0.005 0.006", "HSE06": "0.010 0.007 0.005"}, "isotropic_coupling_MHz": {"r²SCAN": 259, "LAK": 206, "HSE06": 267}, "principal_values_MHz": {"r²SCAN": [243, 247, 286], "LAK": [188, 193, 237], "HSE06": [250, 254, 297]}}, {"nucleus": "¹¹⁵In of atom 25", "neighbours": "O at 2.08, 2.12, 2.19, 2.21, 2.37 and 2.61 Å; nearest metal Zn at 2.96 Å", "from_the_defect_Å": 5.15, "in_the_perfect_film": "O at 2.11, 2.16, 2.18, 2.30, 2.45 and 2.47 Å; nearest metal Zn at 2.95 Å", "moved_from_there_Å": 0.17, "spin_in_s,_p_and_d": {"r²SCAN": "0.006 0.004 0.001", "LAK": "0.006 0.004 0.001", "HSE06": "0.007 0.004 0.001"}, "isotropic_coupling_MHz": {"r²SCAN": 197, "LAK": 175, "HSE06": 194}, "principal_values_MHz": {"r²SCAN": [192, 192, 207], "LAK": [169, 170, 185], "HSE06": [188, 189, 204]}}, {"nucleus": "¹¹⁵In of atom 34", "neighbours": "O at 2.13, 2.14, 2.16, 2.20, 2.31 and 2.43 Å; nearest metal Zn at 3.11 Å", "from_the_defect_Å": 4.53, "in_the_perfect_film": "O at 2.14, 2.15, 2.20, 2.20, 2.30 and 2.32 Å; nearest metal Zn at 3.13 Å", "moved_from_there_Å": 0.05, "spin_in_s,_p_and_d": {"r²SCAN": "0.003 0.002 0.001", "LAK": "0.003 0.002 0.001", "HSE06": "0.004 0.002 0.001"}, "isotropic_coupling_MHz": {"r²SCAN": 98, "LAK": 83, "HSE06": 102}, "principal_values_MHz": {"r²SCAN": [95, 96, 103], "LAK": [80, 81, 89], "HSE06": [99, 100, 108]}}], "ESR_pattern's_standard_deviation_mT": {"whole": {"r²SCAN": 414.6, "LAK": 436.2, "HSE06": 443.7}, "without_the_nucleus_that_adds_most": {"r²SCAN": 36.8, "LAK": 30.3, "HSE06": 37.3}}, "run_times": ["r²SCAN single point with spin, and hyperfine couplings, in VASP (161 atoms): 2,356 s on 16 vCPUs (AMD EPYC).", "LAK single point with spin, and hyperfine couplings, in VASP (161 atoms): 2,472 s on 16 vCPUs (AMD EPYC).", "HSE06 single point with spin, and hyperfine couplings, in VASP (161 atoms): 2,855 s on 32 vCPUs (AMD EPYC)."]}